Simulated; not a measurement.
{"title": "First ligand exchange, on α-cristobalite SiO₂(101) with 4.9 single silanols per nm²: Si(NCO)₄ binds at O–H and loses NCO as HNCO, helped by one NH₃ from the gas, which passes the proton on", "sort": "first ligand exchange", "process": "Steps of this sort occur in a precursor's half-cycle of atomic layer deposition. These molecules and this surface are one of many combinations that were calculated for comparison, and need not be a working process.", "equation": "O–H* + Si(NCO)₄ + NH₃ → O–Si(NCO)₃* + HNCO + NH₃", "notation": "A star marks what is bound to the surface. NCO is isocyanato. Energies from the gas include the helping molecule's own adsorption.", "surface": "α-cristobalite SiO₂(101) with 4.9 single silanols per nm²", "molecules": ["Si(NCO)₄, tetrakis(isocyanato)silane", "NH₃, ammonia", "HNCO, isocyanic acid"], "series": [{"series": "on α-cristobalite SiO₂(101) with 4.9 single silanols per nm²: SiL₄ binds at O–H and loses L as HL, helped by one NH₃ from the gas, which passes the proton on", "what_changes": "the ligand L", "here": "NCO"}, {"series": "on α-cristobalite SiO₂(101) with 4.9 single silanols per nm²: Si(NCO)₄ binds at O–H and loses NCO as HNCO, with or without a helper, whose own adsorption counts in energies from the gas", "what_changes": "the helping molecule", "here": "one NH₃ from the gas, which passes the proton on"}], "method": {"slab": "The slab was cut from the bulk crystal, with two sheets of tetrahedra. Its lowest layers are held at the bulk's places, and their cut bonds are capped with H. Its top was annealed with the learned potential PET-MAD-S 1.6, and r²SCAN+rVV10 then chose among several forms. The cell has r²SCAN+rVV10's own lattice constants. For this record DFT relaxed all but the 40 held atoms of the slab's 112 (Si₃₂H₁₆O₆₄), in a periodic cell of 12.86 by 12.86 Å at 99° (1.63 nm²) that is 27.5 Å high. Any DFT that went into making the slab beforehand, as for its lattice constants, was done in our DFT code, another plane-wave PAW code.", "dft": "Plane-wave PAW DFT in VASP 6.6.1, with a cutoff of 500 eV, the Γ point alone, Gaussian smearing of 0.01 eV and a dipole correction. Each gas is one molecule in a box, at the same cutoff. The PAW datasets are VASP's C_GW_new, H_GW, N_GW_new, O_GW_new and Si, whose projectors are applied in real space on slabs. Structures were converged on r²SCAN+rVV10's own forces, to 0.03 eV/Å unless a doubt says otherwise, by our optimiser, in which a learned potential only chooses the next point. Each energy is then a single point from a fresh start, with its total moment held at a whole number. Where a closed shell on a slab had orbitals that polarise easily, or a narrow gap, a start with opposed moments was tried too, and a triplet if that won, if the gap was narrow or, in r²SCAN+rVV10, if one atom had filled and empty levels close together. A molecule with a small gap was tried at other total moments. Other methods began from r²SCAN+rVV10's moments, and on a slab kept an open shell's total. The lowest state is given, and that search can miss a lower one. The values in HSE06-D3(BJ), rev-vdW-DF2 and RPBE are such single points on r²SCAN+rVV10's structures, and not those methods' own minima or saddles. RPBE has no dispersion term, so can put a state that dispersion binds, as it does a large adsorbed molecule, far too high. Short launches in RPBE start each run, seed its spins, and print the charges of r²SCAN+rVV10's orbitals, which they then hold still. Their energies and forces, of which VASP can warn, aren't used.", "search": "Paths were searched with the potential PET-MAD (PET-MAD-S 1.6, learned from r²SCAN without spin), with D3(BJ) added. From 4 choices of reacting atoms it relaxed 224 poses with the bonds half made, tried to climb from 32 of them to saddles, and drove the bonds from 20 other starts, and found 19 paths, repeats included. A second learned potential made 181 further searches for saddles and relaxed 200 poses of the adsorbed gas. The path that is given began as the second potential's proposal. 8 of the lowest paths were then tried in DFT. The record gives one that runs downhill from the gas if there is one, and otherwise the lowest, preferring those without side reactions. Each saddle has a negative curvature in DFT, and was followed down on both sides. A lower path, or another reaction altogether, may exist. Any barrier between the gas and the path's start wasn't searched for in DFT.", "clusters": "A value “on a cluster” is the slab's in HSE06-D3(BJ), plus the named method's less HSE06-D3(BJ)'s on C4H7N5O5Si2, which is cut from each structure around the reacting atoms, with H on its 3 cut bonds. A gas is its own cluster. Those runs are PySCF's, all-electron and scalar-relativistic (X2C), with density fitting and no counterpoise correction. The functionals are in x2c-TZVPPall with added diffuse functions, and the VV10 and rVV10 terms are evaluated on densities that were converged without them. Whatever the cluster leaves out, such as most of a molecule's binding by dispersion, stays the hybrid's. As a test of the cut, the change from r²SCAN+rVV10 to HSE06-D3(BJ) in the barrier differs by 0.00 eV between cluster and slab, or 1% of that value. In six other cases, ωB97M-V's values on a cluster lay a mean 0.07 eV (6%) from its values on the whole slab in our DFT code, mostly binding more, and 0.19 eV (25%) for one adsorption.", "zero_point_terms": "They are harmonic, from the vibrations of 20 atoms at and around the reacting bonds, with all the others held. Each is for r²SCAN+rVV10's own states, and needn't suit a method whose value is between others. DFT's are from central differences of 0.03 Å, which soften the turning of an X–H, so that a free H₂'s or HF's reads up to about 200i cm⁻¹. "}, "known_errors": ["This sort of step missed our check against measurements. Against 4 measured apparent activation energies, of silanes with silica's OH and of water with Al–CH₃, with zero-point terms added, r²SCAN+rVV10 was off by 0.27 eV on average (31% of their mean size), and too low in 2. On the same structures the error was 0.26 eV (30%) in HSE06-D3(BJ), 0.28 eV (33%) in rev-vdW-DF2, 0.48 eV (56%) in RPBE. Of 5 differences over 0.3 eV between those cases, r²SCAN+rVV10 had the right sign in 3, and was off by 0.45 eV (55%) on average. One reference was measured in supercritical CO₂, and one is our slope through two measured rates. No barrier of a metal precursor, or on a nitride, was checked. As a rough test of energies, one molecule's ligand exchanges in r²SCAN+rVV10 released this share of a whole cycle's measured heat, which includes the film's condensation: 72% for Al₂O₃. These checks, and any counts of repeated searches, are from calculations in our DFT code, another code. On our DFT code's structures for 81 cases, VASP's barriers and energies differed from that code's by a mean 0.016 eV in r²SCAN+rVV10 (1.4% of their mean size), by 0.009 eV or less in HSE06-D3(BJ) and RPBE (under 1%), and by 0.031 eV in rev-vdW-DF2 (3%). In the 38 quickest of 64 cases that were repeated whole, r²SCAN+rVV10's values differed by a median 0.013 eV (1%). But three of those searches ended with another path or site, and had values up to fourfold, or 1.5 eV, apart.", "In 97 random steps of this kind, searched with one potential, a second search with twice the tries found a path more than 0.1 eV lower, or one with no barrier, in 16, where barriers averaged 0.9 eV. Three slower ones hadn't ended, and neither search can find a mechanism that wasn't among its routes.", "In our DFT code, a finer k-mesh moved barriers and reaction energies by under 0.01 eV on average (under 1%), and by 0.17 eV at most.", "Energies are electronic ones, extrapolated to no smearing, with no zero-point, thermal or entropy terms and no spin–orbit coupling. They hold for this slab and coverage, and the slab's size wasn't varied for this case."], "reacting_bonds": {"site_and_mechanism": "at an OH bonded to one Si, with that group's own hydrogen, with NH₃ passing the proton on", "bonds_to_form": ["H102–N126", "H127–N119", "Si113–O98"], "bonds_to_break": ["N126–H127", "O98–H102", "Si113–N119"]}, "outcome": "Three saddles were found on the path. The path's largest rise is from intermediate 2 to the products apart.", "values": [{"quantity": "barrier", "definition": "The energy of saddle 2 less that of intermediate 2. It's the path's largest rise from a minimum to a later saddle. In RPBE, another of the path's saddles or minima gives a larger value, which is the one given.", "eV": {"r²SCAN+rVV10": 0.55, "HSE06-D3(BJ)": 0.55, "rev-vdW-DF2": 0.57, "RPBE": 0.84, "ωB97M-V on a cluster": 0.58}, "agreement": "The slab's 3 methods with dispersion span 0.02 eV, or 4% of r²SCAN+rVV10's value.", "zero_point_term_to_add_eV": {"r²SCAN+rVV10": -0.04}}, {"quantity": "saddle's energy from the gas", "definition": "The energy of saddle 1 less that of the reactants apart. It's negative where the saddle lies below the gas's level.", "eV": {"r²SCAN+rVV10": -1.26, "HSE06-D3(BJ)": -1.19, "rev-vdW-DF2": -1.08, "RPBE": 0.63, "ωB97M-V on a cluster": -1.14}, "agreement": "The slab's 3 methods with dispersion agree on the sign, and span 0.18 eV, or 14% of r²SCAN+rVV10's value. RPBE, without dispersion, has the opposite sign to r²SCAN+rVV10.", "zero_point_term_to_add_eV": {"r²SCAN+rVV10": 0.13}}, {"quantity": "reverse barrier", "definition": "The energy of saddle 1 less that of intermediate 2. It's the largest such rise on the way back from the path's end. In RPBE, another of the path's saddles or minima gives a larger value, which is the one given.", "eV": {"r²SCAN+rVV10": 0.66, "HSE06-D3(BJ)": 0.74, "rev-vdW-DF2": 0.64, "RPBE": 0.9, "ωB97M-V on a cluster": 0.79}, "agreement": "The slab's 3 methods with dispersion span 0.10 eV, or 15% of r²SCAN+rVV10's value.", "zero_point_term_to_add_eV": {"r²SCAN+rVV10": -0.07}}, {"quantity": "largest rise", "definition": "Each method's own largest rise from one state to a later one, between the reactants and the products, among the states that it calculated. In r²SCAN+rVV10 it's from intermediate 2 to the products apart.", "eV": {"r²SCAN+rVV10": 1.22, "HSE06-D3(BJ)": 1.13, "rev-vdW-DF2": 1.11, "RPBE": 0.84, "ωB97M-V on a cluster": 1.1}, "agreement": "The slab's 3 methods with dispersion span 0.11 eV, or 9% of r²SCAN+rVV10's value.", "zero_point_term_to_add_eV": {"r²SCAN+rVV10": -0.24}}, {"quantity": "adsorption energy", "definition": "The energy of the adsorbed complex less that of the reactants apart. It's negative where the gas binds, before it reacts. Only places near the reacting sites were searched.", "eV": {"r²SCAN+rVV10": -1.58, "HSE06-D3(BJ)": -1.63, "rev-vdW-DF2": -1.41, "RPBE": -0.21, "ωB97M-V on a cluster": -1.61}, "agreement": "The slab's 3 methods with dispersion agree on the sign, and span 0.22 eV, or 14% of r²SCAN+rVV10's value. RPBE, without dispersion, has the same sign as r²SCAN+rVV10.", "zero_point_term_to_add_eV": {"r²SCAN+rVV10": 0.12}}, {"quantity": "reaction energy", "definition": "The energy of the products apart less that of the reactants apart. It's negative where the step releases energy. The surface after was relaxed from this path's end, and may not be in its lowest form.", "eV": {"r²SCAN+rVV10": -0.71, "HSE06-D3(BJ)": -0.8, "rev-vdW-DF2": -0.61, "RPBE": -0.07, "ωB97M-V on a cluster": -0.83}, "agreement": "The slab's 3 methods with dispersion agree on the sign, and span 0.19 eV, or 27% of r²SCAN+rVV10's value. RPBE, without dispersion, has the same sign as r²SCAN+rVV10.", "zero_point_term_to_add_eV": {"r²SCAN+rVV10": -0.04}}, {"quantity": "reaction energy to the lowest product found", "definition": "The same equation's energy, to the lowest product of a separate search over sites and conformers, which a learned potential proposed and DFT relaxed. No path to that product was calculated. This case's series take this value. Its route or site, before it relaxed: at an OH bonded to one Si, with that group's own hydrogen, with NH₃ passing the proton on. In it O98 is bonded to Si113 and Si74; Si113 is bonded to O98, N122, N125 and N119.", "eV": {"r²SCAN+rVV10": -0.89, "HSE06-D3(BJ)": -0.95, "rev-vdW-DF2": -0.76, "RPBE": -0.13}, "agreement": "The slab's 3 methods with dispersion agree on the sign, and span 0.19 eV, or 21% of r²SCAN+rVV10's value. RPBE, without dispersion, has the same sign as r²SCAN+rVV10."}, {"quantity": "reaction energy before anything leaves", "definition": "The energy of the path's end less that of the reactants apart.", "eV": {"r²SCAN+rVV10": -1.69, "HSE06-D3(BJ)": -1.72, "rev-vdW-DF2": -1.48, "RPBE": -0.27, "ωB97M-V on a cluster": -1.69}, "agreement": "The slab's 3 methods with dispersion agree on the sign, and span 0.24 eV, or 14% of r²SCAN+rVV10's value. RPBE, without dispersion, has the same sign as r²SCAN+rVV10.", "zero_point_term_to_add_eV": {"r²SCAN+rVV10": 0.07}}, {"quantity": "desorption energy of what leaves", "definition": "The energy of the products apart less that of the path's end. It includes the surface's relaxation afterwards, and no barrier to it was searched for.", "eV": {"r²SCAN+rVV10": 0.98, "HSE06-D3(BJ)": 0.92, "rev-vdW-DF2": 0.87, "RPBE": 0.2, "ωB97M-V on a cluster": 0.86}, "agreement": "The slab's 3 methods with dispersion agree on the sign, and span 0.11 eV, or 11% of r²SCAN+rVV10's value. RPBE, without dispersion, has the same sign as r²SCAN+rVV10.", "zero_point_term_to_add_eV": {"r²SCAN+rVV10": -0.11}}], "rate_constants": {"about": "log₁₀ of rates in s⁻¹ over one saddle at one site, by harmonic transition-state theory. Each takes its method's energies, and r²SCAN+rVV10's quantum vibrations of the atoms that the zero-point terms cover, with those under 50 cm⁻¹ raised to that. The spread is that of the methods with dispersion. It isn't the whole error, since tunnelling, other paths, anharmonic motion and the other atoms' entropy are left out. None is given where a barrier is too low for the theory, or from a molecule that the method binds by under 3kT. They haven't been checked against measurements, and aren't rates of growth or etching.", "tables": [{"of": "From intermediate 2 over saddle 2. In RPBE another saddle or minimum gives a larger rise, so there the step is probably slower. The products lie above this saddle, so the whole step can be far slower.", "rates": [{"celsius": 100, "log10_per_second": {"r²SCAN+rVV10": 5.5, "HSE06-D3(BJ)": 5.5, "rev-vdW-DF2": 5.3, "RPBE": null, "ωB97M-V on a cluster": 5.2}, "spread_in_decades": 0.3}, {"celsius": 200, "log10_per_second": {"r²SCAN+rVV10": 7.0, "HSE06-D3(BJ)": 6.9, "rev-vdW-DF2": 6.8, "RPBE": null, "ωB97M-V on a cluster": 6.7}, "spread_in_decades": 0.3}, {"celsius": 300, "log10_per_second": {"r²SCAN+rVV10": 7.9, "HSE06-D3(BJ)": 7.9, "rev-vdW-DF2": 7.8, "RPBE": null, "ωB97M-V on a cluster": 7.7}, "spread_in_decades": 0.2}, {"celsius": 400, "log10_per_second": {"r²SCAN+rVV10": 8.6, "HSE06-D3(BJ)": 8.6, "rev-vdW-DF2": 8.5, "RPBE": null, "ωB97M-V on a cluster": 8.4}, "spread_in_decades": 0.2}]}, {"of": "Backwards from intermediate 2 over saddle 1. The molecule can desorb instead, so this doesn't rank gases by how readily they react. In RPBE another saddle or minimum gives a larger rise, so there the step is probably slower.", "rates": [{"celsius": 100, "log10_per_second": {"r²SCAN+rVV10": 4.3, "HSE06-D3(BJ)": 3.2, "rev-vdW-DF2": 4.6, "RPBE": null, "ωB97M-V on a cluster": 2.5}, "spread_in_decades": 2.1}, {"celsius": 200, "log10_per_second": {"r²SCAN+rVV10": 6.0, "HSE06-D3(BJ)": 5.2, "rev-vdW-DF2": 6.2, "RPBE": null, "ωB97M-V on a cluster": 4.6}, "spread_in_decades": 1.6}, {"celsius": 300, "log10_per_second": {"r²SCAN+rVV10": 7.1, "HSE06-D3(BJ)": 6.4, "rev-vdW-DF2": 7.3, "RPBE": null, "ωB97M-V on a cluster": 6.0}, "spread_in_decades": 1.3}, {"celsius": 400, "log10_per_second": {"r²SCAN+rVV10": 7.9, "HSE06-D3(BJ)": 7.3, "rev-vdW-DF2": 8.1, "RPBE": null, "ωB97M-V on a cluster": 6.9}, "spread_in_decades": 1.2}]}]}, "notes": ["Where two minima follow each other on the path, the saddle between them wasn't located. They can differ in conformation or in bonding.", "HSE06-D3(BJ)'s exact exchange is on VASP's coarser grid (PRECFOCK = Fast). "], "states": {"about": "All of these are r²SCAN+rVV10's, unless a key names another method. An atom's number is its place in the cell, and a bonded neighbour is any atom within about 1.3 times the sum of the covalent radii, which at a saddle can be a mere contact. Energies count from the surface before the step, with any arriving gas far away. An imaginary wavenumber is from DFT's curvature along a direction that the optimiser's model gave, so its size is roughly a lower limit. Stiff vibrations are the harmonic ones above 1300 cm⁻¹, of the atoms around the reacting bonds alone. A slab's gap and edges are those of the whole thin slab at its k-points, surface states and underside included, so they aren't the material's own. Where a molecule has no bound empty level, its LUMO is a state of its box. The dipole is the whole cell's, and is positive where its positive end is on top. Bader's charges are from VASP's smooth valence density, in basins that critic2 found, and in tests lay up to 0.23 e from those of our DFT code (about 6% of Si's, and 10% of H's). ", "in_order": [{"state": "the surface before the step", "is": "a minimum", "lengths_Å": {"O98–H102": 0.97}, "stiff_vibrations_per_cm": [3706], "bonded_neighbours_Å": {"O98": "H102 0.97, Si74 1.63", "H102": "O98 0.97"}, "bader_charges_e": {"O98": -1.5, "H102": 0.7}, "gap_eV": {"r²SCAN+rVV10": 6.71, "HSE06-D3(BJ)": 7.75}, "band_edges_from_the_vacuum_eV": {"r²SCAN+rVV10": {"highest_filled": -8.31, "lowest_empty": -1.6}, "HSE06-D3(BJ)": {"highest_filled": -9.2, "lowest_empty": -1.44}}, "dipole_e_Å": -0.1}, {"state": "the first arriving gas", "is": "a molecule of SiC₄N₄O₄", "lengths_Å": {"Si113–N119": 1.68}, "stiff_vibrations_per_cm": [1497, 1502, 1505, 1507, 2376, 2377, 2382, 2441], "bonded_neighbours_Å": {"Si113": "N122 1.68, N125 1.68, N119 1.68, N116 1.69", "N119": "C118 1.20, Si113 1.68"}, "bader_charges_e": {"Si113": 3.19, "N119": -1.76}, "homo_lumo_gap_eV": {"r²SCAN+rVV10": 6.77, "HSE06-D3(BJ)": 7.72}}, {"state": "the second arriving gas", "is": "a molecule of NH₃", "lengths_Å": {"N126–H127": 1.01}, "stiff_vibrations_per_cm": [1663, 1665, 3449, 3570, 3574], "bonded_neighbours_Å": {"H127": "N126 1.01"}, "bader_charges_e": {"N126": -1.23, "H127": 0.41}, "homo_lumo_gap_eV": {"r²SCAN+rVV10": 6.21, "HSE06-D3(BJ)": 6.75}}, {"state": "the adsorbed complex", "is": "a minimum off the path, the lowest that was found with the gas whole, which may lie at another site", "energy_eV": -1.58, "lengths_Å": {"H127–N119": 4.68, "N126–H127": 1.01, "Si113–N119": 1.68, "N126–H109": 1.62, "O120–H104": 1.98}, "bonded_neighbours_Å": {"H104": "O100 0.97", "H109": "O105 1.02", "Si113": "N119 1.68, N125 1.68, N122 1.69, N116 1.69", "N119": "C118 1.20, Si113 1.68", "O120": "C121 1.17", "H127": "N126 1.01"}, "bader_charges_e": {"H104": 0.69, "H109": 0.66, "Si113": 3.19, "N119": -1.76, "O120": -1.17, "N126": -1.31, "H127": 0.43, "sum over the atoms from the gas": 0.08}, "gap_eV": {"r²SCAN+rVV10": 5.9, "HSE06-D3(BJ)": 6.85}, "dipole_e_Å": 0.33}, {"state": "the path's start", "is": "a minimum", "energy_eV": -1.54, "lengths_Å": {"H102–N126": 1.63, "H127–N119": 3.54, "Si113–O98": 3.46, "N126–H127": 1.01, "O98–H102": 1.02, "Si113–N119": 1.68}}, {"state": "saddle 1", "is": "a saddle", "energy_eV": -1.26, "lengths_Å": {"H102–N126": 1.16, "H127–N119": 3.17, "Si113–O98": 2.44, "N126–H127": 1.01, "O98–H102": 1.36, "Si113–N119": 1.69}, "angles_deg": {"H127–N126–H102": 111, "O98–H102–N126": 177, "N126–H127–N119": 85, "Si113–N119–H127": 82, "H102–O98–Si113": 95, "N119–Si113–O98": 78}, "bonded_neighbours_Å": {"O98": "Si74 1.59", "H102": "N126 1.16", "Si113": "N119 1.69, N125 1.71, N122 1.72, N116 1.73", "N119": "C118 1.20, Si113 1.69", "H127": "N126 1.01"}, "bader_charges_e": {"O98": -1.52, "H102": 0.6, "Si113": 3.17, "N119": -1.75, "N126": -1.37, "H127": 0.47}, "gap_eV": {"r²SCAN+rVV10": 5.72, "HSE06-D3(BJ)": 6.66}, "dipole_e_Å": 0.13}, {"state": "intermediate 1", "is": "a minimum", "energy_eV": -1.59, "lengths_Å": {"H102–N126": 1.05, "H127–N119": 3.06, "Si113–O98": 1.8, "N126–H127": 1.02, "O98–H102": 1.73, "Si113–N119": 1.74}}, {"state": "intermediate 2", "is": "a minimum", "energy_eV": -1.93, "lengths_Å": {"H102–N126": 1.05, "H127–N119": 2.18, "Si113–O98": 1.65, "N126–H127": 1.03, "O98–H102": 3.32, "Si113–N119": 1.77}, "bonded_neighbours_Å": {"O98": "Si74 1.61, Si113 1.65", "H102": "N126 1.05", "Si113": "O98 1.65, N125 1.75, N119 1.77, N116 1.83, N122 1.88", "N119": "C118 1.21, Si113 1.77", "H127": "N126 1.03"}, "bader_charges_e": {"O98": -1.62, "H102": 0.57, "Si113": 3.21, "N119": -1.68, "N126": -1.34, "H127": 0.55}, "gap_eV": {"r²SCAN+rVV10": 5.47, "HSE06-D3(BJ)": 6.27}, "dipole_e_Å": 0.12}, {"state": "saddle 2", "is": "a saddle", "energy_eV": -1.38, "lengths_Å": {"H102–N126": 1.03, "H127–N119": 1.59, "Si113–O98": 1.62, "N126–H127": 1.09, "O98–H102": 3.65, "Si113–N119": 2.57}, "angles_deg": {"H127–N126–H102": 114, "O98–H102–N126": 89, "N126–H127–N119": 164, "Si113–N119–H127": 110, "H102–O98–Si113": 107, "N119–Si113–O98": 83}, "bonded_neighbours_Å": {"O98": "Si113 1.62, Si74 1.63", "H102": "N126 1.03", "Si113": "O98 1.62, N116 1.70, N122 1.72, N125 1.74", "N119": "C118 1.19", "H127": "N126 1.09"}, "bader_charges_e": {"O98": -1.63, "H102": 0.56, "Si113": 3.18, "N119": -1.46, "N126": -1.32, "H127": 0.58}, "gap_eV": {"r²SCAN+rVV10": 5.27, "HSE06-D3(BJ)": 6.12}, "dipole_e_Å": 0.07}, {"state": "intermediate 3", "is": "a minimum", "energy_eV": -1.52, "lengths_Å": {"H102–N126": 1.03, "H127–N119": 1.57, "Si113–O98": 1.62, "N126–H127": 1.1, "O98–H102": 3.78, "Si113–N119": 3.41}}, {"state": "saddle 3", "is": "a saddle", "energy_eV": -1.5, "lengths_Å": {"H102–N126": 1.02, "H127–N119": 1.3, "Si113–O98": 1.62, "N126–H127": 1.26, "O98–H102": 3.59, "Si113–N119": 3.54}, "angles_deg": {"H127–N126–H102": 117, "O98–H102–N126": 112, "N126–H127–N119": 174, "Si113–N119–H127": 93, "H102–O98–Si113": 103, "N119–Si113–O98": 90}, "imaginary_wavenumber_per_cm": 223, "bonded_neighbours_Å": {"O98": "Si113 1.62, Si74 1.63", "H102": "N126 1.02", "Si113": "O98 1.62, N122 1.68, N116 1.69, N125 1.71", "N119": "C118 1.19, H127 1.30", "H127": "N126 1.26, N119 1.30"}, "bader_charges_e": {"O98": -1.62, "H102": 0.49, "Si113": 3.19, "N119": -1.45, "N126": -1.25, "H127": 0.56}, "gap_eV": {"r²SCAN+rVV10": 5.01, "HSE06-D3(BJ)": 5.84}, "dipole_e_Å": -0.12}, {"state": "the path's end", "is": "a minimum", "energy_eV": -1.69, "lengths_Å": {"H102–N126": 1.02, "H127–N119": 1.06, "Si113–O98": 1.61, "N126–H127": 1.74, "O98–H102": 4.08, "Si113–N119": 4.17}, "bonded_neighbours_Å": {"O98": "Si113 1.61, Si74 1.62", "H102": "N126 1.02", "Si113": "O98 1.61, N122 1.68, N116 1.68, N125 1.70", "N119": "H127 1.06, C118 1.20", "H127": "N119 1.06"}, "bader_charges_e": {"O98": -1.63, "H102": 0.46, "Si113": 3.2, "N119": -1.49, "N126": -1.24, "H127": 0.59}, "gap_eV": {"r²SCAN+rVV10": 5.13, "HSE06-D3(BJ)": 6.04}, "dipole_e_Å": -0.37}, {"state": "the surface after the step", "is": "a minimum", "lengths_Å": {"Si113–O98": 1.61}, "stiff_vibrations_per_cm": [1479, 1482, 1491, 2352, 2365, 2411], "bonded_neighbours_Å": {"O98": "Si113 1.61, Si74 1.62", "Si113": "O98 1.61, N122 1.68, N116 1.69, N125 1.71"}, "bader_charges_e": {"O98": -1.63, "Si113": 3.19}, "gap_eV": {"r²SCAN+rVV10": 6.37, "HSE06-D3(BJ)": 7.22}, "band_edges_from_the_vacuum_eV": {"r²SCAN+rVV10": {"highest_filled": -7.95, "lowest_empty": -1.58}, "HSE06-D3(BJ)": {"highest_filled": -8.67, "lowest_empty": -1.45}}, "dipole_e_Å": -0.01}, {"state": "the first leaving gas", "is": "a molecule of CHNO", "lengths_Å": {"H127–N119": 1.01}, "stiff_vibrations_per_cm": [1329, 2335, 3654], "bonded_neighbours_Å": {"N119": "H127 1.01, C118 1.21", "H127": "N119 1.01"}, "bader_charges_e": {"N119": -1.45, "H127": 0.53}, "homo_lumo_gap_eV": {"r²SCAN+rVV10": 6.99, "HSE06-D3(BJ)": 7.81}}, {"state": "the second leaving gas", "is": "a molecule of NH₃", "lengths_Å": {"H102–N126": 1.01}, "stiff_vibrations_per_cm": [1661, 1665, 3447, 3569, 3570], "bonded_neighbours_Å": {"H102": "N126 1.01"}, "bader_charges_e": {"H102": 0.4, "N126": -1.2}, "homo_lumo_gap_eV": {"r²SCAN+rVV10": 6.21, "HSE06-D3(BJ)": 6.75}}]}, "structures": {"about": "Positions in Å of the reacting groups and the atoms that hold them, with the vacuum along +z. The slab is periodic in its plane, so two bonded atoms may be printed a cell apart. The minima and saddles are r²SCAN+rVV10's."}, "notes_on_the_results": {"doubts": ["The barrier counts from intermediate 2, in which a bond has already changed, and which lies 0.35 eV below the whole adsorbed gas."]}, "run_times": ["search for the step's paths with the learned potential PET-MAD and D3(BJ) (129 atoms): 11,302 s on 16 vCPUs (AMD EPYC).", "first guesses at the step's saddles with the learned potential PET-MAD and D3(BJ) (129 atoms): 559 s on 16 vCPUs (AMD EPYC).", "searches for saddles and their ends with a learned potential, and not DFT, 3 runs (129 atoms): 42 to 442 s each on one shared H100.", "relaxations with a learned potential, and not DFT, 2 runs (121 to 129 atoms): 23 to 77 s each on one shared H100.", "checks of the proposed structures with the learned potential PET-MAD and D3(BJ), 2 runs (129 atoms): 69 to 365 s each on 8 vCPUs (Intel Xeon).", "search for the lowest product with the learned potential PET-MAD and D3(BJ) (129 atoms): 442 s on 16 vCPUs (AMD EPYC).", "single points of a molecule or a capped cluster in HSE06-D3(BJ), ωB97M-V, r²SCAN+rVV10, in a triple-zeta basis, in PySCF, 4 runs (4 to 6 atoms): 7 to 32 s each on 8 vCPUs (AMD EPYC, Intel Xeon).", "single points of a molecule or a capped cluster in HSE06-D3(BJ), ωB97M-V, r²SCAN+rVV10, in a triple-zeta basis, in PySCF, 8 runs (13 to 23 atoms): 111 to 271 s each on 16 vCPUs (AMD EPYC, Intel Xeon)."]}